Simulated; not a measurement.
{"about": "The threshold displacement energy is the least kinetic energy that one atom of a crystal has to be given for a defect to be left behind. It decides which ions and electrons damage the crystal in plasma etching, ion implantation and electron microscopy, and it depends strongly on the direction of the kick.", "case": "N off the threefold axes, bonded to 3 Si, in Si3N4 (β-Si₃N₄ structure), kicked in one direction (random direction 1, along [−0.5 1 −0.5 −0.02], 62° from pointing at a bonded neighbour)", "series": ["Displacing N off the threefold axes, bonded to 3 Si, in Si3N4 (β-Si₃N₄ structure), as the kick's direction (indexed in hexagonal axes) changes", "Displacing an atom X off the threefold axes, bonded to 3 A, in crystals A3X4 of the β-Si₃N₄ structure, with the kick's direction fixed (random direction 1, along [−0.5 1 −0.5 −0.02], 62° from pointing at a bonded neighbour), as the crystal changes"], "method": "Born–Oppenheimer molecular dynamics in r²SCAN, in VASP (plane waves to 400 eV, the PAW files Si_GW, N_GW_new, the Γ point alone, no spin, and Gaussian smearing of 0.1 eV), in a cell of 182 atoms at the lattice constants of r²SCAN. One atom of the relaxed crystal is given the kick, and our own velocity Verlet integrator moves the atoms on VASP's forces. Friction on the half of the atoms that lie farthest from the kick stands in for the rest of the crystal. A trajectory ends once every atom is back on a site of its own element, though not necessarily its first one, or once the damage has stopped changing. What is left is then relaxed, and counts as damage if an atom is still out of place and the cell lies over 0.5 eV above the perfect one. The kick is raised in strides of 20%, or more while no atom gets far, and the first stride that leaves damage is halved. Where an atom first went over 1.8 bonds and came back, at under two thirds of the threshold, the kicks 9.5% on either side are tried too.", "limits": "The nuclei are classical and start at rest, with no thermal or zero-point motion, which would blur the threshold. The electrons stay in their lowest state without spin, so excited states and doping play no part. The cell as a whole is neutral, though a vacancy and an interstitial in it can take opposite charges. Damage counts as lasting if it's still there at the end, however small the barrier to its healing, so much of it may not survive at room temperature. A stronger kick doesn't always leave more damage, and a narrow window of damage can be missed between the kicks that were tried, or below them.", "tests_of_the_method": "The cell's size, the friction and the rules for ending a trajectory were tested without DFT, on 180 thresholds in eight classical models of Si, diamond, SiC, GaN, CdTe, quartz and MgO, against longer runs in cells of about 4,000 atoms with no friction, and with the damage relaxed in both. Of the thresholds for any damage, 60% were the same and 86% within 20%, but 8% differed by over a factor of 1.5, and those for a vacancy and an interstitial did about as well. In the same models a search in steps of 9.5% found a lower window of damage in a tenth of the cases, a median 30% lower. The PAW files' errors at short range are from two free atoms' energy in r²SCAN, in VASP at 400 eV, less that with all electrons, in PySCF. Of 24 relaxed vacancy–interstitial pairs that were drawn at random (in Al2O3, AlN, GaAs, Ge, MgO, Si3N4, SiC, SiGe, SiO2), and run for 0.5 ps at about 250 K, 24 lasted. ", "lab_check": "In crystals of this sort these thresholds haven't been checked against measurements. In oxides, the same method's least thresholds for O came out 60% and 72% under two measured ones.", "crystal_in_r²SCAN": {"name": "Si3N4 (β-Si₃N₄ structure)", "axes_in_which_directions_are_indexed_Å": {"a": [7.602, 0.0, 0.0], "b": [-3.801, 6.584, 0.0], "c": [0.0, 0.0, 2.905]}, "volume_per_atom_Å³": 10.39, "masses_Da": {"Si": 28.08, "N": 14.01}, "shortest_distance_between_the_supercell's_images_Å": 13.2, "the_struck_atom's_bonds_Å": {"Si": [1.73, 1.74, 1.74]}, "the_struck_atom's_Bader_charge": -2.31, "mean_Bader_charges": {"Si": 3.08, "N": -2.31}}, "direction": {"name": "random direction 1, along [−0.5 1 −0.5 −0.02], 62° from pointing at a bonded neighbour", "unit_vector": [-0.499, 0.866, -0.006], "atoms_near_its_line": [{"element": "Si", "ahead_Å": 0.8, "aside_Å": 1.54}, {"element": "Si", "ahead_Å": 0.82, "aside_Å": 1.53}, {"element": "N", "ahead_Å": 2.38, "aside_Å": 1.48}, {"element": "N", "ahead_Å": 2.4, "aside_Å": 1.45}, {"element": "Si", "ahead_Å": 3.23, "aside_Å": 0.66}, {"element": "N", "ahead_Å": 4.82, "aside_Å": 0.03}]}, "threshold_displacement_energy_in_r²SCAN": {"for_any_lasting_damage": {"eV": 28.4, "between_eV": [27.1, 29.7]}, "for_a_vacancy_and_an_interstitial": {"eV": 28.4, "between_eV": [27.1, 29.7]}, "about": "Each is the middle of the two kicks that it lies between. The second needs an empty site: one that is left over when as many sites as possible are each given an atom of their own, within 0.8 of their shortest bond, or 0.65 for an atom of another element that has a nearer site. The second is usually sought up to three times the first, or 153 eV. The first also counts switched bonds and swapped atoms, if they cost over 0.5 eV. Either counts damage among any of the crystal's elements, and not only the struck one."}, "kicks_tried_in_r²SCAN": [{"kick_eV": 11.9, "outcome": "no damage: the crystal healed", "farthest_move_of_the_struck_atom_Å": 1.4, "most_kinetic_energy_of_another_atom_eV": 0.9, "fs": 72, "steps": 38, "drift_in_energy_as_percent_of_the_kick": 1.0}, {"kick_eV": 14.3, "outcome": "no damage: the crystal healed", "farthest_move_of_the_struck_atom_Å": 1.55, "most_kinetic_energy_of_another_atom_eV": 1.1, "fs": 59, "steps": 37, "drift_in_energy_as_percent_of_the_kick": 0.4}, {"kick_eV": 17.2, "outcome": "no damage: the crystal healed", "farthest_move_of_the_struck_atom_Å": 1.75, "most_kinetic_energy_of_another_atom_eV": 1.5, "fs": 66, "steps": 45, "drift_in_energy_as_percent_of_the_kick": 0.4}, {"kick_eV": 20.6, "outcome": "no damage: the crystal healed", "farthest_move_of_the_struck_atom_Å": 2.0, "most_kinetic_energy_of_another_atom_eV": 2.9, "fs": 69, "steps": 44, "drift_in_energy_as_percent_of_the_kick": 1.4}, {"kick_eV": 24.8, "outcome": "no damage: the crystal healed", "farthest_move_of_the_struck_atom_Å": 2.33, "most_kinetic_energy_of_another_atom_eV": 5.7, "fs": 229, "steps": 110, "drift_in_energy_as_percent_of_the_kick": 0.8}, {"kick_eV": 27.1, "outcome": "no damage: the crystal healed", "farthest_move_of_the_struck_atom_Å": 2.89, "most_kinetic_energy_of_another_atom_eV": 7.2, "fs": 231, "steps": 111, "drift_in_energy_as_percent_of_the_kick": 0.9}, {"kick_eV": 29.7, "outcome": "damage (empty sites: 1 N; atoms between sites or sharing one: 2 N)", "farthest_move_of_the_struck_atom_Å": 3.0, "most_kinetic_energy_of_another_atom_eV": 8.7, "stored_energy_eV": 10.05, "fs": 294, "steps": 129, "drift_in_energy_as_percent_of_the_kick": 1.2}], "course_of_the_weakest_damaging_kick_in_r²SCAN": {"kick_eV": 29.7, "columns": ["fs", "the struck atom's distance from its site, Å", "its kinetic energy, eV", "the cell's potential energy, eV"], "rows": [[2.78, 0.55, 26.4, 3.31], [3.91, 0.76, 24.31, 5.33], [5.08, 0.97, 22.2, 7.29], [8.23, 1.48, 16.0, 12.72], [11.88, 1.98, 10.64, 16.93], [17.47, 2.22, 2.6, 16.08], [25.64, 2.1, 1.46, 20.7], [39.35, 2.24, 0.44, 24.37], [60.17, 2.64, 1.03, 22.8], [86.56, 2.99, 0.56, 18.28], [131.6, 2.69, 0.32, 19.14], [196.33, 2.33, 0.03, 18.32], [293.65, 2.48, 0.05, 15.81]], "highest_potential_energy": {"eV": 24.72, "as_percent_of_the_kick": 83, "fs": 42.0, "the_struck_atom's_distance_from_its_site_Å": 2.27}, "most_kinetic_energy_of_another_atom": {"element": "Si", "eV": 8.67, "fs": 17.5}, "closest_approaches_Å": {"N–N": 1.24, "N–Si": 1.2, "Si–Si": 2.25}, "error_of_the_PAW_files_for_two_free_atoms_that_close_as_percent_of_the_kick": {"N–N": 0.2, "N–Si": 0.0}}, "what_it_leaves_in_r²SCAN": {"kick_eV": 29.7, "the_struck_atom_ends": "sharing a site of N with an atom of N, 2.5 Å from its start", "empty_sites": [{"element": "N", "from_the_struck_atom's_site_Å": 0.0}], "atoms_out_of_place": 2, "those_atoms": [{"atom": "the struck N (number 8)", "moved_Å": 2.47, "nearest_site": "N", "from_that_site_Å": 1.0, "from_the_nearest_empty_site_or_its_periodic_image_Å": 2.47, "shares_that_site_with_number": 13, "neighbours_Å": [["N", 1.43], ["Si", 1.66], ["Si", 2.07], ["Si", 2.24]]}, {"atom": "another N (number 13)", "moved_Å": 0.44, "nearest_site": "N", "from_that_site_Å": 0.44, "from_the_nearest_empty_site_or_its_periodic_image_Å": 2.98, "shares_that_site_with_number": 8, "neighbours_Å": [["N", 1.43], ["Si", 1.69], ["Si", 1.69]]}], "atoms_that_took_a_like_atom's_site": 0, "stored_energy_eV": 10.05, "stored_as_percent_of_the_kick": 34}, "energies_by_method": {"about": "Single points in VASP, without spin, on the r²SCAN structures from the kick of 29.7 eV, each less the perfect cell's energy in the same method. They show how far the methods agree on the energies behind the threshold, and aren't thresholds themselves.", "potential_energy_of_its_highest_frame": {"r²SCAN": {"eV": 24.72}, "PBEsol": {"eV": 23.24, "percent_over_r²SCAN": -6.0}, "RPBE": {"eV": 23.78, "percent_over_r²SCAN": -3.8}, "HSE06": {"eV": 25.01, "percent_over_r²SCAN": 1.2}, "with_other_settings": {"r²SCAN on four k-points": {"eV": 24.73, "percent_over_r²SCAN": 0.1}}, "the_methods_agree_on_its_sign": true}, "energy_stored_in_the_relaxed_damage": {"r²SCAN": {"eV": 10.05}, "PBEsol": {"eV": 9.16, "percent_over_r²SCAN": -8.8}, "RPBE": {"eV": 9.44, "percent_over_r²SCAN": -6.1}, "HSE06": {"eV": 9.95, "percent_over_r²SCAN": -0.9}, "with_other_settings": {"r²SCAN on four k-points": {"eV": 10.06, "percent_over_r²SCAN": 0.1}}, "the_methods_agree_on_its_sign": true}, "spin": "In r²SCAN, a start from parallel moments on the atoms around the damage finds no lower state with spin."}, "projectiles_from_r²SCAN's_threshold_for_any_damage": {"about": "The least energy with which each could hand a free atom of this element 28.4 eV, in one head-on collision. These aren't a real ion's thresholds: it loses energy on its way in and pushes on several atoms at once, but in a compound can hand on more by way of another element's atom.", "ions_eV": {"H": 113.0, "He": 41.1, "B": 28.9, "F": 29.1, "Ar": 36.9, "As": 53.5, "Xe": 81.5}, "electron_keV": 157.0}, "further_tests": ["In one r²SCAN trajectory at about 260 K, the relaxed damage from the kick of 29.7 eV was still there after 0.5 ps."], "structures": {"about": "Lengths are in Å, positions are Cartesian, and atoms are counted from 0.", "primitive_cell": {"symbols": ["Si", "Si", "Si", "Si", "Si", "Si", "N", "N", "N", "N", "N", "N", "N", "N"], "cell": [[7.6021, 0.0, 0.0], [-3.8011, 6.5836, 0.0], [0.0, 0.0, 2.9051]], "positions": [[-1.592, 5.0628, 2.1788], [5.3931, 1.5208, 0.7263], [3.5885, 3.9102, 0.7263], [0.2125, 2.6735, 2.1788], [1.3795, 5.431, 2.1788], [2.4215, 1.1527, 0.7263], [0.0, 4.3891, 2.1788], [3.8011, 2.1945, 0.7263], [2.3935, 0.2036, 2.1788], [1.4075, 6.38, 0.7263], [-2.428, 4.6126, 0.7263], [6.229, 1.9711, 2.1788], [2.7806, 4.409, 2.1788], [1.0204, 2.1746, 0.7263]]}, "struck_atom_of_the_primitive_cell": 8, "supercell_in_primitive_vectors": [[2, 1, 0], [1, -1, 1], [1, 0, -4]], "struck_atom_of_the_supercell": {"number": 8, "starts_at": [2.394, 0.204, 2.179]}, "supercell_after_the_kick_of_29.7_eV": {"symbols": ["Si", "Si", "Si", "Si", "Si", "Si", "N", "N", "N", "N", "N", "N", "N", "N", "Si", "Si", "Si", "Si", "Si", "Si", "N", "N", "N", "N", "N", "N", "N", "N", "Si", "Si", "Si", "Si", "Si", "Si", "N", "N", "N", "N", "N", "N", "N", "N", "Si", "Si", "Si", "Si", "Si", "Si", "N", "N", "N", "N", "N", "N", "N", "N", "Si", "Si", "Si", "Si", "Si", "Si", "N", "N", "N", "N", "N", "N", "N", "N", "Si", "Si", "Si", "Si", "Si", "Si", "N", "N", "N", "N", "N", "N", "N", "N", "Si", "Si", "Si", "Si", "Si", "Si", "N", "N", "N", "N", "N", "N", "N", "N", "Si", "Si", "Si", "Si", "Si", "Si", "N", "N", "N", "N", "N", "N", "N", "N", "Si", "Si", "Si", "Si", "Si", "Si", "N", "N", "N", "N", "N", "N", "N", "N", "Si", "Si", "Si", "Si", "Si", "Si", "N", "N", "N", "N", "N", "N", "N", "N", "Si", "Si", "Si", "Si", "Si", "Si", "N", "N", "N", "N", "N", "N", "N", "N", "Si", "Si", "Si", "Si", "Si", "Si", "N", "N", "N", "N", "N", "N", "N", "N", "Si", "Si", "Si", "Si", "Si", "Si", "N", "N", "N", "N", "N", "N", "N", "N"], "cell": [[11.4032, 6.5836, 0.0], [11.4032, -6.5836, 2.9051], [7.6021, 0.0, -11.6204]], "positions": [[-1.59, 5.07, 2.18], [5.68, 1.45, 0.72], [3.47, 3.73, 0.76], [0.08, 2.67, 2.19], [1.4, 5.43, 2.19], [2.92, 1.02, 0.72], [0.0, 4.39, 2.19], [4.18, 2.15, 0.71], [1.96, 2.34, 1.02], [1.39, 6.37, 0.72], [-2.44, 4.63, 0.73], [6.4, 1.87, 2.22], [2.85, 4.52, 2.22], [0.6, 2.06, 0.7], [6.01, 5.05, -6.54], [13.03, 1.51, -8.0], [11.21, 3.94, -7.99], [7.79, 2.64, -6.55], [8.98, 5.41, -6.54], [10.01, 1.18, -8.07], [7.6, 4.36, -6.55], [11.42, 2.19, -8.06], [10.01, 0.23, -6.58], [8.99, 6.38, -7.98], [5.16, 4.62, -7.99], [13.85, 1.96, -6.54], [10.39, 4.4, -6.54], [8.55, 2.09, -8.02], [6.01, 5.05, -3.63], [13.01, 1.52, -5.09], [11.2, 3.92, -5.08], [7.83, 2.67, -3.65], [8.98, 5.42, -3.64], [10.04, 1.16, -5.11], [7.61, 4.38, -3.65], [11.42, 2.2, -5.1], [10.01, 0.21, -3.66], [9.01, 6.37, -5.09], [5.18, 4.61, -5.08], [13.84, 1.96, -3.63], [10.39, 4.41, -3.63], [8.62, 2.16, -5.11], [5.98, 5.04, -0.69], [13.01, 1.52, -2.18], [11.19, 3.92, -2.18], [7.9, 2.71, -0.75], [8.98, 5.45, -0.73], [10.05, 1.16, -2.2], [7.6, 4.4, -0.73], [11.43, 2.2, -2.19], [10.01, 0.22, -0.74], [9.0, 6.38, -2.19], [5.19, 4.6, -2.17], [13.84, 1.97, -0.73], [10.38, 4.42, -0.73], [8.69, 2.22, -2.22], [5.98, 5.05, 2.16], [13.0, 1.51, 0.73], [11.19, 3.93, 0.73], [7.9, 2.71, 2.2], [8.97, 5.45, 2.18], [10.05, 1.17, 0.72], [7.6, 4.4, 2.18], [11.43, 2.22, 0.72], [9.99, 0.23, 2.18], [9.01, 6.4, 0.72], [5.13, 4.58, 0.73], [13.83, 1.98, 2.18], [10.38, 4.43, 2.18], [8.69, 2.23, 0.72], [13.63, 5.06, -6.53], [20.6, 1.51, -7.99], [18.79, 3.93, -8.0], [15.43, 2.68, -6.53], [16.59, 5.43, -6.53], [17.65, 1.17, -7.98], [15.22, 4.39, -6.52], [19.03, 2.21, -8.0], [17.6, 0.21, -6.53], [16.6, 6.38, -7.98], [12.81, 4.58, -7.97], [21.42, 1.97, -6.54], [18.0, 4.43, -6.54], [16.29, 2.23, -7.96], [13.62, 5.08, -3.62], [20.59, 1.52, -5.08], [18.8, 3.92, -5.09], [15.42, 2.67, -3.63], [16.59, 5.43, -3.63], [17.63, 1.15, -5.08], [15.2, 4.39, -3.62], [19.0, 2.2, -5.09], [17.6, 0.19, -3.63], [16.61, 6.38, -5.08], [12.79, 4.61, -5.07], [21.42, 1.98, -3.63], [17.99, 4.41, -3.64], [16.23, 2.18, -5.07], [13.63, 5.05, -0.73], [20.59, 1.51, -2.19], [18.8, 3.9, -2.19], [15.42, 2.66, -0.72], [16.59, 5.4, -0.74], [17.62, 1.14, -2.18], [15.21, 4.37, -0.72], [19.0, 2.19, -2.19], [17.58, 0.2, -0.72], [16.62, 6.37, -2.18], [12.78, 4.63, -2.17], [21.41, 1.97, -0.74], [17.99, 4.4, -0.74], [16.23, 2.17, -2.18], [13.63, 5.11, 2.18], [20.54, 1.52, 0.7], [18.79, 3.9, 0.72], [15.4, 2.68, 2.18], [16.61, 5.41, 2.19], [17.6, 1.14, 0.73], [15.2, 4.41, 2.18], [18.96, 2.19, 0.7], [17.57, 0.2, 2.19], [16.61, 6.35, 0.73], [12.77, 4.67, 0.74], [21.3, 2.02, 2.14], [17.99, 4.4, 2.18], [16.21, 2.17, 0.74], [21.21, 5.09, -6.55], [28.14, 1.54, -7.99], [26.39, 3.91, -7.98], [23.0, 2.68, -6.53], [24.18, 5.43, -6.53], [25.19, 1.15, -7.98], [22.79, 4.4, -6.54], [26.55, 2.2, -7.99], [25.16, 0.2, -6.53], [24.2, 6.38, -7.99], [20.37, 4.67, -8.01], [28.89, 2.03, -6.5], [25.58, 4.42, -6.53], [23.8, 2.19, -7.99], [21.21, 5.07, -3.64], [28.13, 1.53, -5.05], [26.38, 3.92, -5.08], [23.0, 2.68, -3.63], [24.18, 5.43, -3.63], [25.19, 1.15, -5.08], [22.8, 4.39, -3.63], [26.55, 2.2, -5.05], [25.18, 0.2, -3.62], [24.21, 6.38, -5.08], [20.38, 4.64, -5.1], [29.0, 1.97, -3.62], [25.58, 4.42, -3.62], [23.8, 2.18, -5.08], [21.21, 5.07, -0.73], [28.19, 1.52, -2.16], [26.39, 3.91, -2.17], [23.0, 2.67, -0.73], [24.19, 5.42, -0.72], [25.22, 1.15, -2.17], [22.8, 4.39, -0.73], [26.6, 2.19, -2.16], [25.19, 0.22, -0.71], [24.21, 6.38, -2.17], [20.37, 4.63, -2.19], [29.05, 1.96, -0.72], [25.59, 4.4, -0.72], [23.81, 2.17, -2.18], [21.2, 5.09, 2.17], [28.23, 1.51, 0.74], [26.4, 3.91, 0.74], [22.88, 2.68, 2.12], [24.19, 5.41, 2.18], [25.23, 1.17, 0.75], [22.78, 4.41, 2.14], [26.63, 2.19, 0.75], [25.3, 0.17, 2.18], [24.22, 6.38, 0.73], [20.36, 4.64, 0.72], [29.21, 1.87, 2.13], [25.58, 4.39, 2.17], [23.8, 2.15, 0.73]]}}, "run_times": ["r²SCAN relaxation of the crystal's own cell in VASP (14 atoms): 129 s on 16 vCPUs (Intel Xeon).", "r²SCAN relaxation in VASP (182 atoms): 429 s on 32 vCPUs (AMD EPYC).", "a leg of a r²SCAN trajectory in VASP, 12 runs (182 atoms): 836 to 3,744 s each on 32 vCPUs (AMD EPYC, Intel Xeon).", "r²SCAN relaxation after a trajectory, in VASP (182 atoms): 863 s on 32 vCPUs (AMD EPYC).", "single points in VASP (r²SCAN, PBEsol, RPBE), 3 runs (182 atoms): 116 to 2,126 s each on 32 vCPUs (AMD EPYC).", "single point in VASP (r²SCAN), 4 runs (182 atoms): 335 to 595 s each on 32 vCPUs (AMD EPYC, Intel Xeon).", "single points in VASP (r²SCAN, HSE06), 3 runs (182 atoms): 1,067 to 1,336 s each on 32 vCPUs (AMD EPYC).", "r²SCAN single point in VASP, with Bader's charges by critic2 (182 atoms): 214 s on 32 vCPUs (AMD EPYC)."]}